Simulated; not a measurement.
{"step": "CH2NH2* → CH2NH* + H*", "face": "γ-TiAl(110)", "about": "Part of a network of reactions for the thermal atomic layer deposition of TiAl on itself. The slab was cut from the crystal at rev-vdW-DF2's lattice (a = 2.808, c = 4.064 Å), and is 8.4 Å thick, with its lowest 57% of atoms held and Al outermost. Its indices are those of the usual four-atom cell, whose a is √2 times that one. In rev-vdW-DF2 it had the lowest surface energy, by only 1 to 3%, of 8 endings of 5 low-index faces that aren't polar, each in its smallest cell, at chemical potentials midway between those of the film's equilibria with its two neighbouring solids. In rev-vdW-DF2's tests of this slab with Cl, CO and an adatom, a finer k-mesh than the energies' moved an energy of adsorption by up to 0.02 eV (1.3%), a wider cell (where the site was the same) by 0.02 eV (1.4%), and more held layers by 0.09 eV (6.0%), where the percentages are of those energies' mean size. The film is taken to be this form of the crystal, though it may grow in another, or be amorphous. The clean slab has no moment in rev-vdW-DF2, but r²SCAN+rVV10 has a magnetic state that is 5 meV an atom lower, which isn't used.", "method": "Plane-wave PAW DFT in our DFT code. rev-vdW-DF2 made the structures and vibrations, from starts that learned potentials proposed, and r²SCAN+rVV10, optB88-vdW and RPBE are single points on those structures. optB88-vdW is close kin to rev-vdW-DF2, so their agreement shows little, and RPBE has no dispersion, so it binds large fragments too weakly. A star marks what is adsorbed. Each fragment is alone in its cell on a clean face, where a film that grows is crowded and rough. Energies are electronic, with no zero-point energy unless they say so. The slab is Al48Ti36, with its lowest 48 atoms held, in a cell of 1.37 nm² by 25 Å, with a dipole correction. Its k-mesh is 2×2 shifted for structures and 3×3 for energies, which are extrapolated from a Gaussian smearing of 0.2 eV. Each energy had a search for lower electronic states. rev-vdW-DF2's also tested for a magnet, and the other methods have spin only where it found one. Wavenumbers are with the slab held still, so by the reduced mass the stretch of a bond to one of its atoms is too low, by up to about half where that atom is much the lighter. Reactants and products are each at their lowest found, and apart, from runs that aren't among those timed here. Atoms count as bonded within 1.22 times the sum of their covalent radii plus 0.1 Å, and hollows of different stacking aren't told apart.", "search": "The learned potential PET-MAD began 18 scans and 40 guesses with the bonds half made, and refined the lowest, which it also tried at 24 other places. Another learned potential climbed from 32 copies of the lowest tops. DFT tried 3 of the lowest paths, and a lower one may exist. Moves between sites and conformers are taken to be faster than the step. One calculator jumped between all these structures, which is the likely cause of any warning on its trajectory's energy.", "known_errors": ["Against 15 barriers of small molecules on Ru, Rh, Ir and NiAl, derived from measurements (three are those of functionals that match molecular beams, one of them RPBE), the mean absolute error was 0.41 eV (46% of the mean size) in rev-vdW-DF2, 0.50 (55%) in r²SCAN+rVV10, 0.35 (39%) in optB88-vdW and 0.16 (18%) in RPBE. On average rev-vdW-DF2 put the 7 from the gas 0.56 eV (77%) too low, the 5 splittings on the surface 0.29 eV (31%) too low and the 3 recombinations 0.28 eV (22%) too high. In rev-vdW-DF2, 29 differences between them of over 0.2 eV (0.87 on average) were 58% off, and 86% had the right sign. So rev-vdW-DF2 missed our pass mark (0.2 eV and 25%, with differences under 50% off and 85% right in sign). RPBE met it. Trends between faces are barely tested. No measured case had a halogen, a precursor or a large ligand, or was on Mo or a silicide.", "A random 162 steps were searched again on PET-MAD alone, about three times as hard and from another seed. In rev-vdW-DF2 its top was over 0.1 eV lower (about 14% of a typical barrier) in 24, and that much higher in 11. Only 10 of the lower ones were converged saddles that lead to the products, and those were at most 0.5 eV lower.", "As a test of the program alone, VASP made r²SCAN+rVV10 single points on the same structures for 1099 steps of smaller fragments without spin. Its barriers differed from our DFT code's by a mean 0.004 eV (0.6% of their mean size), and by at most 0.03."], "outcome": "The top is a saddle that was converged on DFT's forces, with a negative curvature along its mode. DFT relaxations from its two sides gave the structures before and after it. Those could stop at 0.05 eV/Å, so either may be a shelf and no true minimum.", "top_above_the_reactants_eV": {"rev-vdW-DF2": 1.03, "r²SCAN+rVV10": 1.14, "optB88-vdW": 1.04, "RPBE": 1.26, "range": "0.23 eV, 21% of their mean size (0.11 eV without RPBE)"}, "reaction_energy_eV": {"rev-vdW-DF2": -0.41, "r²SCAN+rVV10": -0.42, "optB88-vdW": -0.36, "RPBE": 0.11, "range": "0.53 eV, 163% of their mean size (0.06 eV without RPBE)", "signs": "differ, but only by RPBE's"}, "rates": {"about": "By transition-state theory, at kT/h over the highest in free energy of the top and the two sides, with no tunnelling, diffusion or count of equivalent paths. Where two fragments meet, a constant is per site, and is to be multiplied by both coverages. The adsorbate's atoms vibrate harmonically on a rigid slab, with imaginary modes and those under 50 cm⁻¹ raised to that, which understates the entropy of what is loosely bound.", "°C": [200, 300, 400], "forward": {"rev-vdW-DF2_zero_point_change_to_the_top_eV": -0.24, "rev-vdW-DF2_prefactor_over_the_top_at_300_°C_per_s": "5.1e+12", "log10_rate_constant_per_s": {"rev-vdW-DF2": [4.1, 5.7, 6.8], "r²SCAN+rVV10": [3.0, 4.8, 6.0], "optB88-vdW": [4.0, 5.6, 6.7], "RPBE": [1.8, 3.7, 5.1], "range": [2.3, 2.0, 1.7], "range_without_RPBE": [1.1, 0.9, 0.8]}}, "backward": {"rev-vdW-DF2_zero_point_change_to_the_top_eV": -0.05, "rev-vdW-DF2_prefactor_over_the_top_at_300_°C_per_s": "3.0e+13", "log10_rate_constant_per_s": {"rev-vdW-DF2": [-1.5, 1.2, 3.1], "r²SCAN+rVV10": [-2.7, 0.2, 2.3], "optB88-vdW": [-1.0, 1.6, 3.4], "RPBE": [1.8, 3.9, 5.4], "range": [4.5, 3.7, 3.1], "range_without_RPBE": [1.7, 1.4, 1.1]}}}, "in_rev-vdW-DF2": {"apart": {"CH2NH2*": "C to 1 Al; N to 1 Al", "CH2NH*": "C to 1 Al and 2 Ti; H to 1 Ti; N to 1 Al and 1 Ti", "H*": "H to 1 Al and 2 Ti"}, "along_the_path": {"before": {"eV_against_the_top_on_the_structures_mesh": -1.04, "parting_N4–H6_Å": 1.03, "bonded": "C to 1 Al; N to 1 Al"}, "top": {"eV_against_the_top_on_the_structures_mesh": 0.0, "parting_N4–H6_Å": 1.49, "bonded": "C to 1 Al; N to 1 Al; H to 1 Ti"}, "after": {"eV_against_the_top_on_the_structures_mesh": -1.19, "parting_N4–H6_Å": 2.26, "bonded": "C to 1 Al; N to 1 Al and 1 Ti; H to 1 Al and 2 Ti"}}, "at_the_top": {"bonds_to_the_slab_Å": {"C1–Al(s)": [2.04], "N4–Al(s)": [1.89], "H6–Ti(s)": [2.12]}, "own_bonds_Å": {"C1–H2": 1.11, "C1–H3": 1.1, "C1–N4": 1.49, "N4–H5": 1.03}, "bader_charge_e": -1.59, "bader_charges_e": {"C1": -0.33, "H2": -0.01, "H3": -0.01, "N4": -1.29, "H5": 0.34, "H6": -0.29}, "work_function_eV": {"clean": 4.29, "with_it": 4.07}, "d_band_centre_of_the_bonded_atoms_when_clean_eV": 1.13, "largest_move_of_a_slab_atom_Å": 0.35, "wavenumbers_cm-1": "1327i 127 192 220 442 506 599 628 735 937 1038 1139 1183 1246 1403 2889 2938 3292", "structure_Å": "C1 0.00 0.00 1.82; H2 -0.71 -0.01 2.66; H3 0.93 -0.50 2.15; N4 0.28 1.40 1.40; H5 0.63 2.00 2.16; H6 1.44 1.65 0.50; Al(s) -0.75 -0.93 0.16; Al(s) -0.95 2.08 0.13; Ti(s) 1.44 0.58 -1.33"}}, "run_times": ["a search for a fragment's poses with the learned potential PET-MAD (90 atoms): 555 s on 16 vCPUs (Intel Xeon).", "a search for a step's saddles with the learned potential PET-MAD (90 atoms): 758 s on 16 vCPUs (AMD EPYC).", "rev-vdW-DF2 search for a saddle and its ends in our DFT code, with the learned potential PET-MAD choosing the steps, 2 runs (90 atoms): 711 to 865 s each on 16 vCPUs (AMD EPYC, Intel Xeon).", "rev-vdW-DF2 relaxation of a slab in our DFT code (84 atoms): 24 s on 16 vCPUs (AMD EPYC).", "rev-vdW-DF2 single point on a slab in our DFT code, with a search for lower electronic states, 3 runs (84 to 90 atoms): 22 to 374 s each on 16 vCPUs (AMD EPYC, Intel Xeon).", "r²SCAN+rVV10 single point on a slab in our DFT code, with a search for lower electronic states, 2 runs (84 to 90 atoms): 85 to 179 s each on 16 vCPUs (AMD EPYC).", "optB88-vdW single point on a slab in our DFT code, with a search for lower electronic states, 2 runs (84 to 90 atoms): 35 to 57 s each on 16 vCPUs (AMD EPYC).", "RPBE single point on a slab in our DFT code, with a search for lower electronic states, 2 runs (84 to 90 atoms): 26 to 37 s each on 16 vCPUs (AMD EPYC).", "searches for saddles and their ends with a learned potential, and not DFT (90 atoms): 26 s on one shared H100.", "rev-vdW-DF2 force constants of an adsorbate by finite differences in our DFT code (90 atoms): 962 s on 16 vCPUs (Intel Xeon)."]}